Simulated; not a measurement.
{"formula": "NbPt9In2", "space_group": "P4/mmm", "property": "electric field gradients and quadrupole couplings", "method": {"name": "r²SCAN", "program": "dft", "known_error": "These runs use's own PAW data, which differ from the ground state's."}, "notes": ["The gradients are for atoms at rest. Vzz is the tensor's principal value of largest size. A coupling is the size of eQVzz/h, for the isotope's tabulated quadrupole moment Q (Stone, IAEA, INDC(NDS)-0833, 2021). A site's number counts its element's sites in the structure's order.", "Spin–orbit coupling is left out, which can move the gradients at and beside Pt and In. In our tests it moved some heavy elements' by next to nothing, and Bi's in Bi₂Se₃ by over half."], "caution": "Some of these results are doubtful; see the notes after them.", "values": {"sites": {"Nb": {"Vzz_1e21_V_per_m2": 0.28, "asymmetry": 0.0, "isotope": "93Nb", "quadrupole_coupling_size_MHz": 2.15, "highest_NQR_line_MHz": 0.358}, "Pt1": {"Vzz_1e21_V_per_m2": -7.6, "asymmetry": 0.0, "Vzz_axis": "along c"}, "Pt2": {"Vzz_1e21_V_per_m2": -12.4, "asymmetry": 0.13, "Vzz_axis": "at right angles to c"}, "Pt3": {"Vzz_1e21_V_per_m2": -10.8, "asymmetry": 0.0, "Vzz_axis": "along c"}, "Pt4": {"Vzz_1e21_V_per_m2": -11.1, "asymmetry": 0.13, "Vzz_axis": "at right angles to c"}, "In": {"Vzz_1e21_V_per_m2": 1.32, "asymmetry": 0.0, "isotope": "115In", "quadrupole_coupling_size_MHz": 24.7, "highest_NQR_line_MHz": 4.11}}}, "structure": {"cell": {"a": 4.003, "c": 11.98}, "sites": [["Nb", "1a", 0, 0, 0], ["Pt", "1c", 0.5, 0.5, 0], ["Pt", "2e", 0, 0.5, 0.5], ["Pt", "2h", 0.5, 0.5, 0.3299], ["Pt", "4i", 0, 0.5, 0.1586], ["In", "2g", 0, 0, 0.3348]], "relaxed_in": "r²SCAN", "starting_structure": "a calculated one from the Alexandria database"}, "ground_state": {"method": "r²SCAN", "program": "dft", "energy_above_hull_meV_per_atom": 0, "magnetic_order": "none"}, "notes_on_the_results": {"notes": ["By Löwdin's projections in the DFT code, Pt2's d orbitals hold 9.04 electrons, and dxy + dx²−y² − (dxz + dyz)/2 − dz² is +0.04, with z along the axis of Vzz; Pt3's d orbitals hold 9.06 electrons, and dxy + dx²−y² − (dxz + dyz)/2 − dz² is +0.05, with z along the axis of Vzz; Pt4's d orbitals hold 8.97 electrons, and dxy + dx²−y² − (dxz + dyz)/2 − dz² is −0.01, with z along the axis of Vzz. These counts move charge from anions to cations, so they compare only between sites with like neighbours, and to about 0.03 electron. A positive imbalance makes Vzz more positive, but uneven p orbitals, which aren't counted, often outweigh it.", "The gradient at Pt1, Pt2, Pt3 and Pt4 is what is left of large parts that cancel.", "At Nb and In, a coarser mesh of k-points may change the gradient by up to a quarter, or by 0.04 × 10²¹ V/m² where it is small.", "We haven't compared a gradient at Pt1, Pt2, Pt3 and Pt4 with measurement, so the known error doesn't cover it."]}, "run_times": {"this_property": ["r²SCAN single point with electric field gradients (12 atoms, 968 k-points): 2.3 min on 4 vCPUs (Intel Xeon).", "r²SCAN single point with electric field gradients on a coarser k-mesh as a check (12 atoms, 432 k-points): 14 s on 4 vCPUs (Intel Xeon).", "r²SCAN single point (12 atoms, 432 k-points): 63 s on 4 vCPUs (Intel Xeon).", "Together these used 14 vCPU-minutes."]}}